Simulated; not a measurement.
{"material": "amorphous Y₂O₃", "defect": "C in place of Y", "method": "These results are calculated by density functional theory, in the hybrid HSE06 unless a key names another functional. The film is modelled by 6 periodic cells, with no surface, which were chosen from 12 for a low energy and a wide gap. First the learned potential PET-MAD-S 1.6 quenched them from the melt at about 600 K/ps, with springs to keep hot anions from pairing. r²SCAN then aged each by keeping whichever of over 100 local disturbances lowered it, and r²SCAN+rVV10 relaxed it to zero stress. Plain r²SCAN then relaxed its atoms once more. Each site is a random Y atom of a cell. The film only relaxes about the defect, and isn't melted or annealed with it, so an impurity that was there during growth may be bonded otherwise. Our plane-wave PAW DFT code relaxed each charge at fixed volume and spin, first in r²SCAN (500 eV) from distorted starts and from the neighbouring charges' structures, and then in HSE06 (450 eV) from the best of those, at the k-point (¼, ¼, ¼), with Γ too for the band edges. Spin–orbit coupling and zero-point motion are left out. Charged cells have Kumagai and Oba's correction, and vertical levels that of Gake et al., both in our own code, with the film's dielectric constants from perturbation theory in r²SCAN, at Γ in one to three of its cells.", "known_error": "In our tests, mostly on vacancies, H and main-group guests in oxides and nitrides, a site's thermodynamic level in HSE06 moved by 0.05 eV in VASP at the same structures (root mean square), by 0.2 in a cell four times as large, and by 0.2 with 60% more starts, which moved a mean of six sites by 0.1. Most hardly moved, and a few by 1 eV or more. Those starts moved HSE06's vertical levels by 0.4 eV, and formation energies in both HSE06 and r²SCAN by 0.2, apart from two sites in Si₃N₄. Where we compared them, HSE06's gaps of such cells lay from about 1.5 eV under measured ones (SiO₂ and AlN) to about 1 over (Nb₂O₅), so whether a level near an edge is in a real film's gap isn't settled.", "check_against_measurements": "In HSE06, eleven vertical levels in amorphous oxides were 0.9 eV from measured absorption, photoemission and detrapping energies (root mean square), which misses our bar of 0.6, though an absorption also has the attraction that these leave out. The error in a change was 1.2 eV, against 2.1 for predicting none. HSE06's thermodynamic levels in two silicate glasses failed against redox potentials in melts: under 80% of pairs were in order, and changes were worse than predicting none. A melt compensates each charge and these cells don't, and the errors follow the defect's charge, by about 1 eV for each unit.", "definitions": "A level is the Fermi level at which two relaxed charges are equal in energy, whatever barrier lies between them. A vertical level keeps the atoms of its first charge, and has no attraction between electron and hole. Each method's edges are its own highest filled and lowest empty levels of the same cell with nothing added. They can be tail states, and they and the film's own traps can lie on the miscoordinated atoms that a fast quench leaves. U is the level at which a charge gains an electron less that at which it loses one. It is given only at sites where every carrier is on or beside the defect, and the spin on the C changes in both steps with no bond between anions made or broken, so its mean needn't be the difference of the mean levels. A carrier counts as spread if under about half of it lies in a sphere of 15 atoms' volume. So small a cell can't hold a shallow, hydrogen-like state. A state with no unpaired electron is spin-restricted. Each method has its own state of each charge, which is the lowest that it found, except that one with a spread carrier has to be 0.7 eV lower to count, and one with a carrier trapped elsewhere 0.5 eV. Charges that weren't tried can be lower, as the film itself can trap further carriers. A bond is any contact within 0.45 Å of the covalent radii's sum that no third atom bridges at over 80°. Formation energies have the Fermi level at the method's own valence edge, and exchange atoms with graphite and hcp Y. They leave out what the glass itself gained, where undoing the defect shows a gain. If the C held all the change, its formal valence would be the charge plus 3. An atom's spin or share is that in its Voronoi cell.", "charges_tried": ["+1", "0", "−1"], "site": "3 of 6", "place_angstrom": [4.81, 10.2, 6.58], "bonds_of_the_Y_that_was_there_in_r2scan": "O at 2.17, O at 2.20, O at 2.29, O at 2.33, O at 2.38, O at 2.39 Å", "the_host_cells_atoms_by_number_of_bonds_in_r2scan": {"O": {"3": 8, "4": 50, "5": 5}, "Y": {"5": 8, "6": 29, "7": 5}}, "structure_before_relaxing_made_from_the_r2scan_host": {"lattice_angstrom": [[11.461, 0.265, 0.094], [0.265, 11.883, 0.125], [0.094, 0.125, 11.383]], "positions_angstrom": {"O1": [6.71, 1.31, 3.44], "O2": [4.58, 6.41, 10.09], "O3": [4.72, 5.18, 1.33], "O4": [3.62, 2.58, 8.12], "O5": [1.41, 2.02, 0.9], "O6": [9.84, 6.15, 3.15], "O7": [6.94, 0.76, 10.71], "O8": [3.59, 11.79, 5.67], "O9": [6.37, 10.37, 5.08], "O10": [2.15, 11.18, 8.25], "O11": [0.48, 10.54, 5.51], "O12": [2.15, 4.86, 11.24], "O13": [4.15, 1.92, 2.2], "O14": [1.6, 4.61, 2.91], "O15": [4.21, 11.12, 2.87], "O16": [2.88, 2.6, 5.21], "O17": [5.67, 2.54, 5.7], "O18": [8.7, 9.06, 3.64], "O19": [7.42, 6.36, 9.62], "O20": [11.04, 9.71, 8.73], "O21": [11.28, 8.02, 6.42], "O22": [7.31, 3.06, 0.83], "O23": [10.63, 5.05, 0.71], "O24": [3.86, 7.91, 2.62], "O25": [1.41, 9.98, 10.68], "O26": [9.98, 2.4, 0.68], "O27": [8.78, 3.75, 6.61], "O28": [8.49, 0.6, 5.7], "O29": [8.32, 6.71, 6.5], "O30": [1.1, 4.23, 8.65], "O31": [-0.27, 1.74, 9.38], "O32": [0.36, 8.18, 3.08], "O33": [2.91, 9.12, 5.62], "O34": [4.68, 5.31, 4.42], "O35": [1.42, 7.47, 0.61], "O36": [7.16, 11.08, 1.8], "O37": [1.02, 0.93, 3.74], "O38": [6.87, 3.22, 9.31], "O39": [7.2, 8.75, 0.53], "O40": [5.21, 5.1, 7.82], "O41": [10.17, 2.69, 3.69], "O42": [10.24, 11.42, 3.48], "O43": [10.7, 6.84, 9.01], "O44": [4.76, 9.11, 8.6], "O45": [5.89, 11.78, 7.91], "O46": [9.0, 0.25, 9.08], "O47": [8.81, 9.64, 6.3], "O48": [10.35, 11.24, 0.39], "O49": [10.15, 7.96, 0.41], "O50": [6.57, 7.58, 3.22], "O51": [7.8, 4.4, 3.88], "O52": [0.31, 1.78, 6.39], "O53": [4.58, 9.03, 11.45], "O54": [4.51, 3.21, 10.85], "O55": [9.44, 4.22, 9.52], "O56": [1.48, 11.01, 1.97], "O57": [2.05, 7.65, 8.48], "O58": [11.37, 4.82, 5.98], "O59": [4.24, 12.1, 10.81], "O60": [2.87, 5.96, 6.44], "O61": [7.75, 5.72, 1.06], "O62": [5.25, 7.91, 6.1], "O63": [7.92, 9.5, 9.15], "Y64": [11.04, 1.03, 2.0], "Y65": [9.46, 8.31, 7.87], "Y66": [5.46, 9.4, 2.04], "Y67": [8.03, 11.24, 3.84], "Y68": [7.23, 8.31, 5.23], "Y69": [8.01, 11.31, 7.62], "Y70": [7.66, 2.53, 5.04], "Y71": [10.77, 3.45, 7.81], "Y72": [10.59, 9.27, 4.7], "Y73": [9.08, 3.98, 2.0], "Y74": [9.42, 5.37, 5.15], "Y75": [1.3, 9.39, 7.14], "Y76": [3.5, 6.97, 0.63], "Y77": [10.61, 0.78, 5.13], "Y78": [6.14, 5.49, 2.93], "Y79": [0.55, 7.94, 10.06], "Y80": [7.42, 4.87, 7.98], "Y81": [0.34, 3.37, 10.84], "Y82": [11.73, 9.68, 1.36], "Y83": [3.05, 3.69, 1.46], "Y84": [4.22, 4.07, 6.13], "Y85": [2.85, 0.4, 1.17], "Y86": [11.43, 11.69, 9.73], "Y87": [4.18, 7.09, 7.9], "Y88": [8.35, 10.78, 11.15], "Y89": [3.31, 4.37, 9.44], "Y90": [0.86, 6.01, 7.26], "Y91": [8.53, 7.68, 1.98], "Y92": [6.23, 4.71, 11.03], "Y93": [2.33, 1.22, 7.0], "Y94": [0.31, 6.13, 2.0], "Y95": [6.3, 8.26, 10.08], "Y96": [3.45, 10.3, 9.93], "Y97": [6.14, 1.29, 1.32], "Y98": [5.28, 1.55, 9.31], "Y99": [0.92, 3.1, 4.39], "Y100": [3.65, 7.23, 4.65], "Y101": [4.55, 1.22, 4.29], "Y102": [9.39, 6.13, 10.63], "Y103": [8.68, 2.21, 10.31], "Y104": [2.3, 10.75, 4.1], "C105": [4.81, 10.2, 6.58]}}, "gap_in_hse06_ev": 5.29, "gap_in_r2scan_ev": 4.3, "levels": [{"charges": "+1/0", "above_valence_edge_in_hse06_ev": 4.98, "below_conduction_edge_in_hse06_ev": 0.31, "above_valence_edge_in_r2scan_ev": 3.81}, {"charges": "0/−1", "above_valence_edge_in_hse06_ev": 1.95, "below_conduction_edge_in_hse06_ev": 3.34, "above_valence_edge_in_r2scan_ev": 1.38}, {"charges": "+1/−1", "above_valence_edge_in_hse06_ev": 3.47, "below_conduction_edge_in_hse06_ev": 1.83, "above_valence_edge_in_r2scan_ev": 2.6}], "vertical_levels": [{"from_charge": "0", "to_charge": "+1", "above_valence_edge_in_hse06_ev": -0.21, "below_conduction_edge_in_hse06_ev": 5.5, "notes_on_hse06": ["Here it lies within the valence band."]}, {"from_charge": "0", "to_charge": "−1", "above_valence_edge_in_hse06_ev": 4.08, "below_conduction_edge_in_hse06_ev": 1.21}, {"from_charge": "−1", "to_charge": "0", "above_valence_edge_in_hse06_ev": 0.28, "below_conduction_edge_in_hse06_ev": 5.01}], "u_by_charge_in_hse06_ev": {"0": -3.03}, "states_in_hse06": [{"charge": "+1", "unpaired_electrons": 0, "lowest_of_the_charges_tried_at_fermi_levels": "below 3.47 eV", "formation_energy_in_r2scan_ev": 4.44, "correction_included_in_hse06_ev": -0.07, "bonds_of_the_added_C": "O at 1.27, O at 1.29, O at 1.30 Å", "unpaired_electrons_tried_in_either_method": [0], "starts": {"HSE06": 1, "r²SCAN": 12}, "largest_force_ev_per_angstrom": 0.033, "relaxed_positions_of_atoms_that_moved_over_0.15_angstrom": {"O1": [6.58, 1.22, 3.55], "O2": [5.0, 6.29, 10.44], "O3": [4.83, 5.27, 1.67], "O4": [3.7, 2.67, 8.31], "O5": [1.48, 1.93, 0.77], "O6": [9.98, 6.61, 3.39], "O8": [4.36, 11.82, 6.5], "O9": [6.33, 10.91, 6.0], "O10": [2.02, 11.09, 8.12], "O11": [0.55, 10.15, 5.07], "O12": [2.45, 5.06, 11.66], "O13": [4.08, 1.8, 2.34], "O14": [1.44, 4.87, 3.18], "O15": [4.18, 10.9, 2.98], "O16": [2.73, 2.32, 5.47], "O19": [7.82, 6.73, 9.21], "O20": [11.0, 9.8, 8.57], "O21": [11.21, 7.8, 6.44], "O22": [7.39, 2.96, 1.03], "O24": [3.63, 7.85, 2.75], "O27": [8.41, 3.83, 6.69], "O28": [8.64, 0.7, 5.59], "O29": [8.27, 6.86, 6.33], "O30": [1.48, 4.52, 9.07], "O31": [0.5, 1.7, 9.07], "O32": [0.75, 8.17, 3.06], "O33": [2.78, 8.44, 5.56], "O34": [3.97, 4.73, 4.15], "O35": [1.46, 7.55, 0.47], "O37": [0.62, 1.3, 3.51], "O38": [6.89, 3.58, 9.53], "O40": [4.91, 5.3, 7.84], "O41": [9.93, 3.39, 4.0], "O42": [10.07, 11.74, 3.18], "O44": [4.86, 8.9, 8.49], "O45": [6.07, 11.97, 7.92], "O46": [9.29, 0.96, 8.68], "O48": [10.35, 11.23, 0.18], "O49": [10.21, 7.96, 0.57], "O50": [6.53, 7.82, 3.14], "O51": [7.58, 4.64, 3.88], "O52": [0.19, 1.57, 6.3], "O54": [4.65, 3.14, 11.16], "O55": [9.85, 4.03, 9.58], "O58": [11.15, 4.6, 6.35], "O60": [2.56, 5.69, 6.32], "O61": [7.97, 5.71, 0.91], "O62": [5.44, 7.01, 5.53], "O63": [8.03, 9.79, 9.19], "Y64": [11.13, 1.0, 1.74], "Y69": [8.31, 11.38, 7.57], "Y71": [10.27, 2.9, 7.7], "Y72": [10.57, 8.69, 4.6], "Y75": [1.24, 9.3, 6.95], "Y77": [10.8, 0.47, 4.93], "Y78": [5.76, 5.81, 3.61], "Y79": [0.62, 8.06, 9.93], "Y80": [7.1, 5.11, 7.92], "Y81": [0.48, 3.35, 10.71], "Y83": [3.17, 3.79, 1.9], "Y84": [4.01, 3.93, 6.27], "Y86": [11.53, 11.73, 9.58], "Y87": [4.03, 7.34, 7.17], "Y89": [3.55, 4.56, 9.66], "Y90": [0.74, 5.8, 7.49], "Y92": [6.26, 4.74, 11.46], "Y93": [2.08, 1.33, 7.48], "Y94": [0.29, 6.19, 1.79], "Y96": [3.5, 10.18, 9.73], "Y98": [5.22, 1.69, 9.58], "Y99": [0.73, 3.11, 4.6], "Y100": [2.62, 6.46, 4.3], "Y101": [4.45, 1.19, 4.42], "Y102": [9.5, 6.02, 10.55], "Y103": [8.57, 2.35, 10.45], "Y104": [2.46, 9.63, 3.67], "C105": [5.55, 11.55, 6.82]}}, {"charge": "0", "unpaired_electrons": 1, "carriers": "on or beside the defect", "formation_energy_in_r2scan_ev": 8.25, "bonds_of_the_added_C": "O at 1.22, O at 1.25 Å", "atoms_with_most_spin": [{"atom": "C105", "spin": 0.6}, {"atom": "O9", "spin": 0.16, "from_the_added_atom_angstrom": 1.2, "bonds": "C at 1.25, Y at 2.34, Y at 2.68, Y at 2.69 Å"}, {"atom": "O8", "spin": 0.13, "from_the_added_atom_angstrom": 1.2, "bonds": "C at 1.22, Y at 2.36 Å"}], "other_minima": [{"uncorrected_energy_over_this_in_hse06_ev": 0.11, "unpaired_electrons": 1}], "unpaired_electrons_tried_in_either_method": [1], "starts": {"HSE06": 3, "r²SCAN": 19}, "largest_force_ev_per_angstrom": 0.013, "relaxed_positions_of_atoms_that_moved_over_0.15_angstrom": {"O1": [6.31, 1.17, 3.98], "O2": [5.04, 6.4, 10.6], "O3": [4.85, 5.3, 1.85], "O4": [3.76, 2.83, 8.38], "O5": [1.59, 2.13, 0.85], "O6": [10.03, 6.55, 3.43], "O7": [6.94, 0.85, 10.88], "O8": [4.23, 11.11, 5.77], "O9": [5.88, 10.07, 4.65], "O10": [2.02, 11.1, 8.05], "O11": [0.41, 10.21, 5.04], "O12": [2.43, 5.2, 11.66], "O13": [4.12, 1.76, 2.11], "O14": [1.61, 5.06, 3.16], "O15": [3.98, 10.99, 2.78], "O16": [2.96, 2.22, 5.77], "O17": [6.1, 4.09, 5.99], "O19": [7.81, 6.83, 9.16], "O20": [10.88, 9.87, 8.51], "O21": [11.07, 7.88, 6.45], "O22": [7.44, 2.98, 1.1], "O24": [3.61, 8.07, 2.72], "O25": [1.38, 10.12, 10.56], "O26": [10.13, 2.4, 0.63], "O27": [8.64, 3.71, 6.78], "O28": [8.75, 0.56, 5.72], "O29": [8.22, 6.64, 6.29], "O30": [1.44, 4.55, 9.02], "O31": [0.56, 1.7, 9.2], "O32": [0.63, 8.35, 2.9], "O33": [2.64, 8.45, 5.47], "O34": [3.96, 4.32, 4.15], "O35": [1.48, 7.66, 0.41], "O36": [7.08, 11.11, 2.03], "O37": [1.48, 1.17, 3.73], "O38": [6.95, 3.68, 9.58], "O40": [4.8, 5.54, 8.01], "O41": [10.68, 3.05, 3.62], "O42": [10.08, 11.98, 3.26], "O44": [4.82, 8.9, 8.52], "O45": [6.72, 13.03, 7.65], "O46": [9.35, 1.07, 8.76], "O47": [8.26, 9.65, 6.4], "O48": [10.18, 11.12, 0.05], "O50": [6.61, 7.41, 3.17], "O51": [7.93, 4.28, 3.85], "O54": [4.62, 3.33, 11.12], "O55": [9.91, 4.04, 9.67], "O56": [1.39, 11.11, 1.85], "O57": [1.99, 7.79, 8.34], "O58": [11.26, 4.6, 6.29], "O59": [4.07, 12.14, 10.33], "O60": [2.55, 5.69, 6.25], "O61": [8.04, 5.66, 0.9], "O62": [5.14, 6.84, 5.36], "O63": [7.87, 9.89, 9.34], "Y64": [11.35, 1.4, 2.1], "Y65": [9.21, 8.28, 7.89], "Y67": [8.18, 11.27, 4.01], "Y68": [7.07, 8.13, 5.18], "Y69": [8.23, 11.51, 7.79], "Y70": [7.24, 2.28, 5.73], "Y71": [10.42, 2.96, 7.81], "Y72": [10.58, 8.58, 4.5], "Y74": [9.42, 5.14, 5.19], "Y75": [1.13, 9.35, 6.91], "Y77": [10.85, 0.61, 5.01], "Y78": [5.95, 5.26, 3.86], "Y79": [0.52, 8.11, 9.93], "Y80": [7.05, 5.09, 7.81], "Y81": [0.49, 3.43, 10.74], "Y82": [11.61, 9.84, 1.14], "Y83": [3.19, 3.8, 1.8], "Y84": [4.03, 4.05, 6.43], "Y85": [2.86, 0.35, 0.89], "Y86": [11.44, 11.76, 9.59], "Y87": [3.94, 7.42, 7.18], "Y88": [8.18, 10.76, 11.36], "Y89": [3.54, 4.69, 9.71], "Y90": [0.73, 5.88, 7.45], "Y92": [6.27, 4.79, 11.54], "Y93": [2.15, 1.38, 7.72], "Y94": [0.38, 6.25, 1.75], "Y96": [3.43, 10.17, 9.67], "Y97": [6.22, 1.33, 1.71], "Y98": [5.38, 1.83, 9.48], "Y99": [1.08, 3.2, 4.69], "Y100": [3.02, 6.47, 4.26], "Y101": [3.75, 1.0, 4.11], "Y102": [9.49, 6.05, 10.53], "Y103": [8.59, 2.37, 10.52], "Y104": [2.29, 9.71, 3.58], "C105": [5.05, 10.24, 5.57]}}, {"charge": "−1", "unpaired_electrons": 0, "carriers": "on or beside the defect", "lowest_of_the_charges_tried_at_fermi_levels": "above 3.47 eV", "formation_energy_in_r2scan_ev": 9.63, "correction_included_in_hse06_ev": 0.23, "bonds_of_the_added_C": "O at 1.26, O at 1.30, Y at 2.50, Y at 2.97 Å", "other_minima": [{"uncorrected_energy_over_this_in_hse06_ev": 0.22, "unpaired_electrons": 0}], "unpaired_electrons_tried_in_either_method": [0, 2], "starts": {"HSE06": 2, "r²SCAN": 26}, "largest_force_ev_per_angstrom": 0.029, "relaxed_positions_of_atoms_that_moved_over_0.15_angstrom": {"O2": [5.0, 6.32, 10.51], "O3": [4.9, 5.26, 1.8], "O4": [3.68, 2.64, 8.4], "O5": [1.39, 1.72, 0.71], "O7": [6.98, 0.91, 10.65], "O8": [4.24, 11.79, 6.63], "O9": [6.52, 10.68, 4.97], "O10": [1.94, 11.02, 8.23], "O11": [0.7, 10.14, 5.19], "O12": [2.53, 5.0, 11.91], "O13": [4.15, 1.77, 2.49], "O14": [1.37, 4.78, 3.29], "O15": [4.19, 10.85, 3.11], "O16": [2.57, 2.41, 5.65], "O19": [7.81, 7.0, 9.08], "O21": [11.33, 7.76, 6.41], "O22": [7.43, 3.04, 1.03], "O23": [10.7, 5.03, 0.57], "O24": [3.59, 7.67, 2.95], "O27": [8.36, 3.92, 6.69], "O28": [8.7, 0.77, 5.53], "O29": [8.42, 6.95, 6.32], "O30": [1.57, 4.56, 9.23], "O31": [0.53, 1.61, 9.09], "O32": [0.75, 8.04, 3.2], "O33": [2.84, 8.37, 5.68], "O34": [3.92, 4.81, 4.25], "O37": [0.56, 1.3, 3.49], "O38": [7.52, 4.29, 9.7], "O40": [4.92, 5.21, 7.92], "O41": [9.83, 3.37, 4.03], "O42": [10.32, 11.34, 3.19], "O44": [4.75, 8.88, 8.62], "O45": [6.06, 12.09, 7.85], "O46": [9.22, 0.96, 8.66], "O47": [8.97, 9.77, 6.3], "O48": [10.32, 11.3, 0.22], "O49": [10.28, 8.09, 0.65], "O50": [6.52, 7.88, 3.11], "O51": [7.5, 4.74, 3.92], "O52": [0.14, 1.47, 6.33], "O54": [4.88, 3.08, 11.07], "O55": [10.12, 3.87, 9.51], "O56": [1.57, 10.82, 2.14], "O58": [11.14, 4.58, 6.38], "O59": [4.26, 11.89, 11.07], "O60": [2.58, 5.63, 6.45], "O61": [7.99, 5.79, 0.84], "O62": [5.68, 6.99, 5.81], "O63": [7.98, 9.94, 9.12], "Y64": [11.09, 0.96, 1.72], "Y66": [5.59, 9.49, 1.94], "Y67": [8.2, 11.29, 3.72], "Y68": [7.16, 8.58, 5.21], "Y69": [8.21, 11.49, 7.46], "Y70": [7.64, 2.7, 4.92], "Y71": [10.18, 2.82, 7.63], "Y72": [10.62, 8.87, 4.71], "Y73": [9.13, 4.16, 2.06], "Y75": [1.28, 9.22, 7.08], "Y76": [3.56, 6.9, 0.81], "Y77": [10.84, 0.39, 4.92], "Y78": [5.7, 5.96, 3.74], "Y80": [7.1, 5.45, 7.71], "Y81": [0.51, 3.28, 10.7], "Y83": [3.28, 3.85, 2.25], "Y84": [4.04, 3.8, 6.3], "Y85": [2.84, 0.32, 1.42], "Y86": [11.52, 11.68, 9.61], "Y87": [4.03, 7.27, 7.27], "Y89": [3.63, 4.52, 9.73], "Y90": [0.73, 5.73, 7.6], "Y92": [6.31, 4.81, 11.52], "Y93": [2.07, 1.27, 7.51], "Y94": [0.33, 6.08, 1.75], "Y98": [5.01, 1.39, 9.65], "Y99": [0.7, 3.06, 4.69], "Y100": [2.4, 6.43, 4.46], "Y101": [4.9, 0.65, 4.48], "Y102": [9.31, 5.75, 10.33], "Y103": [8.59, 2.45, 10.47], "Y104": [2.51, 9.53, 3.77], "C105": [4.78, 11.86, 7.77]}}]}